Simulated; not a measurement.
{"formula": "RbAuI3", "space_group": "C2/m", "property": "relaxed structure and ground state", "method": {"name": "BEEF-vdW", "program": "VASP 6.6.1", "in_general": "The crystal is relaxed with density functional theory in VASP, a plane-wave PAW code, using BEEF-vdW, a nonlocal van der Waals functional that was trained on molecules, solids and surfaces, with spin. DFT starts from a learned potential's guess (PET-MAD or PET-OMat) where that lies near the starting structure, and from the starting structure too where the guess goes far. A few collinear magnetic orders are tried wherever a moment survives, and the relaxation keeps the starting symmetry unless such an order lowers it. All this is at 0 K, for perfectly ordered crystals, without zero-point energy, spin–orbit coupling or a Hubbard U. VASP gives the energies, forces and stresses, and our own optimiser moves the atoms and the cell, with the stress corrected for the finite cutoff.", "caveats": ["Spin–orbit coupling, which is left out, may narrow this gap. In our tests on 207 iodides, pooled over methods from PBE and r²SCAN to hybrids and G₀W₀, it took 0.2 eV off the gap in the median, and up to 0.5."]}, "structure": {"cell": {"a": 13.507, "b": 8.108, "c": 9.359, "beta": 115.83}, "sites": [["Rb", "4i", 0.2162, 0, 0.7239], ["Au", "2a", 0, 0, 0], ["Au", "2d", 0, 0.5, 0.5], ["I", "4i", 0.2162, 0, 0.1279], ["I", "8j", 0.0495, 0.2646, 0.3348]], "relaxed_in": "BEEF-vdW", "starting_structure": "a measured one from the Crystallography Open Database", "before_relaxation": {"space_group": "C2/m", "cell": {"a": 13.594, "b": 7.932, "c": 8.725, "beta": 119.74}, "sites": [["Rb", "4i", 0.2328, 0, 0.7357], ["Au", "2a", 0, 0, 0], ["Au", "2d", 0, 0.5, 0.5], ["I", "4i", 0.2172, 0, 0.1493], ["I", "8j", 0.0357, 0.2656, 0.3177]]}}, "values": {"volume_Å3_per_atom": 46.13, "density_g_per_cm3": 4.77, "formation_energy_eV_per_atom": -0.711, "band_gap_eV": 0.76, "least_direct_gap_eV": 0.93, "magnetic_order": "none"}, "measured": ["Measured at 295 K: a = 13.594 Å, b = 7.932 Å, c = 8.725 Å and β = 119.74° (Matsushita et al., Acta Crystallographica E, 2005; COD 2206809). The relaxed volume is 12.9% larger. In the measured cell, the relaxed fractional coordinates put every atom within 0.20 Å of its measured place."], "notes_on_the_results": {"notes": ["Relaxed RbAuI₃: space group C2/m, 10 atoms in the primitive cell, 46.13 Å³ per atom, 4.77 g/cm³", "Neighbours: Rb has 9 I at 3.78 to 4.25 Å. Au1 has 6 I (2 at 2.63 and 4 at 3.61 Å, the nearest two 180° apart). Au2 has 4 I at 2.72 Å [AuI₄ square]. I1 has 1 Au at 2.63 Å and 3 Rb (1 at 3.78 and 2 at 4.25 Å). I2 has 2 Au at 2.72 and 3.61 Å and 3 Rb (1 at 3.93, 1 at 3.97 and 1 at 4.01 Å).", "Formation energy: −0.711 eV per atom, from bcc Rb (space group Im-3m), fcc Au (space group Fm-3m) and solid I₂ (space group Cmce).", "Magnetism: no moments survive from a start with parallel spins.", "Band gap (BEEF-vdW): 0.76 eV, indirect, from the zone-boundary point k = (1, 0, 0) to the zone-boundary point k = (0.5, 0.5, 0). The least direct gap is 0.93 eV, at the zone-boundary point k = (0.5, 0.5, 0). Spin–orbit coupling, which is left out, may narrow this gap. In our tests on 207 iodides, pooled over methods from PBE and r²SCAN to hybrids and G₀W₀, it took 0.2 eV off the gap in the median, and up to 0.5. Here k is in the reciprocal axes of the conventional cell."]}, "run_times": {"this_calculation": ["VASP, BEEF-vdW single point, 2 runs (10 atoms): 2.6 min (4×4×4 k-mesh) and 4.4 min (16 k-points, spin-polarised, light settings) on 16 vCPUs.", "The learned potential PET-OMat, finite-difference Hessian to precondition DFT's relaxation, 3 runs (10 atoms): 10 to 12 s each on 4 vCPUs (AMD EPYC), summing to 33 s.", "VASP, BEEF-vdW relaxation, 3 runs (10 atoms): from 6.8 min (48 k-points, 3 steps) to 25 min (24 k-points, 8 steps) on 16 vCPUs, summing to 42 min.", "VASP, BEEF-vdW single point with band energies (10 atoms, 48 k-points, bands at 139 k-points): 8.2 min on 16 vCPUs (AMD EPYC).", "Together these used 15 vCPU-hours."]}}